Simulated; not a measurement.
{"reaction": "WCl5(NMe2) → WCl5 + NMe2", "what": "Loss of NMe2 from pentachloro(dimethylamido)tungsten as a radical, in the gas", "ligands": {"NMe2": "dimethylamido"}, "about": "Each species is calculated as one uncharged molecule in vacuum, in its lowest form found, whatever its form in a real solid, liquid or vapour. Molecules are chosen to fill series, and some have never been made.", "series": ["Loss of X from WCl5X as a radical, in the gas", "Loss of NMe2 from W(NMe2)Z5 as a radical, in the gas", "Loss of NMe2 from W(NMe2)ₙCl₆₋ₙ as a radical, in the gas"], "method": {"program": "The DFT code, in Gaussian basis sets, with all electrons and scalar relativity (X2C).", "structures": "Shapes, conformers and spins were searched with the learned potential OrbMol-v2. The lowest few of each spin were then relaxed in PBE0-D3(BJ), which also gave the harmonic vibrations. That used x2c-TZVPPall on C and H, and the energies' basis on other atoms.", "energies": "Single points on those structures, each with a search for lower electronic states, in x2c-TZVPPall (quadruple zeta from K on) with added diffuse functions, and with no counterpoise correction. Open shells are unrestricted, and so is a singlet where that lowers it. Each species has the spin that is lowest in ωB97M-V, which is the main method. ωB97M(2) is a double hybrid. Its second-order term can fail badly for a partly filled d shell, above all in the first row.", "CCSD(T)": "On restricted Hartree–Fock orbitals, in x2c-TZVPPall, plus MP2's change on going to x2c-QZVPPall with added diffuse functions. Hf to Hg instead have cc-pwCVTZ-PP and cc-pwCVQZ-PP, with core potentials. The valence is correlated, with any shells just under it, and the rest is frozen. It isn't extrapolated to a complete basis.", "thermal_terms": "An ideal gas at 1 bar, of rigid rotors with PBE0-D3(BJ)'s unscaled harmonic vibrations. The entropy of modes under about 100 cm⁻¹ is damped by Grimme's formula. Only one conformer counts, so entropies and free energies of floppy molecules are rough. All the methods share these terms, and the spin–orbit shift.", "charges_and_bond_orders": "Intrinsic charges and spin populations come from the DFT code's own form of intrinsic atomic orbitals, and bond orders are Wiberg–Mayer indices in similar orbitals.", "spin_orbit_coupling": "Its shift is that of self-consistent two-component PBE0, in a triple-zeta basis with spin–orbit core potentials on heavy atoms. A light degenerate radical has its first-order lowering instead, and a free F, Cl or Br atom has its hydride's shift plus that lowering (an atom's from the DFT code's built-in PBE atom)."}, "check_against_measurements": "This reaction counts as unchecked, as the check had too few cases like it. On 30 measured transition metals' bond enthalpies (nearly all to F, Cl or methyl, and none of them to Zr or Hf), ωB97M-V is off by a mean of 18 kJ/mol (4.8%), and passes the marks that were set beforehand.", "check_of_the_search": "Of 139 random reactions that were searched again, with 2.5 times the effort and other random starts, 0 of 263 species and 2 of 32 saddles came out over 4 kJ/mol lower. The largest fall in a barrier was 41 kJ/mol (13%). The reaction enthalpies moved by a mean of 0.1 kJ/mol (0.04%). That leaves out 1 whose repeat hadn't ended.", "doubts": ["WCl5 has a degenerate ground state, whose spin–orbit lowering (about 13 kJ/mol to first order) is treated only roughly, and may be missed in part or wholly. Every method shares that error.", "Some of these results are doubtful; see the notes after them."], "products_less_reactants": {"enthalpy_at_298_K_kJ_per_mol": {"ωB97M-V": 180.9, "PBE0-D3(BJ)": 197.2, "r²SCAN-D4": 210.4, "ωB97M(2)": 222.5, "CCSD(T)": 220.0}, "agreement": "The 5 values agree on its sign. They span 42 kJ/mol, or 23% of ωB97M-V's.", "its_parts_kJ_per_mol": {"ωB97M-V electronic energy": 202.1, "spin–orbit shift": -9.2, "PBE0-D3(BJ) zero-point energy": -13.9, "heating to 298 K": 1.9}, "PBE0-D3(BJ)_entropy_at_298_K_J_per_mol_K": 189, "ωB97M-V_Gibbs_energy_at_1_bar_kJ_per_mol": {"298 K": 125, "500 K": 86, "700 K": 49}, "D3(BJ)_dispersion's_part_of_PBE0's_value_kJ_per_mol": 25.7}, "the_broken_bond_in_PBE0-D3(BJ)": {"ligand": "NMe2", "distances_Å": {"W–N": 1.934}, "bond_order": 1.12, "relaxed_force_constant_N_per_m": 377, "ligand's_intrinsic_charge_e": 0.06, "ligand's_Bader_charge_e": -0.16, "electronic_energy_to_part_the_unrelaxed_fragments_kJ_per_mol": 325, "their_relaxation_afterwards_kJ_per_mol": {"the rest": -101, "the ligand": -5}}, "ceilings_on_the_rate": {"method": "A rough ceiling, as no path was searched: the equilibrium constant, times the rate at which the two products would rejoin if every collision of hard spheres 5 Å across did so, and at most kT/h. A barrier to rejoining, a change of spin or the need to line up makes the real rate lower, perhaps by powers of ten. It's the forward rate alone, in the high-pressure limit, so a small molecule at a reactor's pressure can be far slower, and a surface far faster. The rates aren't checked against measurements, and an error of 10 kJ/mol changes one 8-fold at 300 °C. The methods share their entropies, whose error can be tenfold too, and isn't in the spread.", "200 °C": {"log10_of_the_rate_per_s": {"ωB97M-V": -0.3, "PBE0-D3(BJ)": -2.1, "r²SCAN-D4": -3.6, "ωB97M(2)": -4.9, "CCSD(T)": -4.6}, "spread_across_methods_in_powers_of_ten": 4.6, "in_ωB97M-V": {"set_by": "the products' parting", "ΔH_kJ_per_mol": 179, "log10_of_the_prefactor_of_exp(−ΔH/RT)_per_s": 19.5}}, "300 °C": {"log10_of_the_rate_per_s": {"ωB97M-V": 3.1, "PBE0-D3(BJ)": 1.6, "r²SCAN-D4": 0.4, "ωB97M(2)": -0.7, "CCSD(T)": -0.4}, "spread_across_methods_in_powers_of_ten": 3.8, "in_ωB97M-V": {"set_by": "the products' parting", "ΔH_kJ_per_mol": 178, "log10_of_the_prefactor_of_exp(−ΔH/RT)_per_s": 19.3}}, "400 °C": {"log10_of_the_rate_per_s": {"ωB97M-V": 5.5, "PBE0-D3(BJ)": 4.3, "r²SCAN-D4": 3.2, "ωB97M(2)": 2.3, "CCSD(T)": 2.5}, "spread_across_methods_in_powers_of_ten": 3.2, "in_ωB97M-V": {"set_by": "the products' parting", "ΔH_kJ_per_mol": 177, "log10_of_the_prefactor_of_exp(−ΔH/RT)_per_s": 19.2}}}, "species": [{"species": "WCl5(NMe2)", "name": "pentachloro(dimethylamido)tungsten", "formula": "C2H6Cl5NW", "spin": "singlet", "starts_relaxed": {"by the learned potential": 24, "by DFT, until clearly higher": 1}, "in_PBE0-D3(BJ)": {"bonds_to_the_centre": [{"ligand": "Cl", "count": 1, "distances_Å": {"W–Cl": 2.319}, "bond_order": 0.84, "relaxed_force_constant_N_per_m": 208, "ligand's_intrinsic_charge_e": -0.32}, {"ligand": "Cl", "count": 4, "distances_Å": {"W–Cl": 2.304}, "bond_order": 0.87, "relaxed_force_constant_N_per_m": 199, "ligand's_intrinsic_charge_e": -0.29}, {"ligand": "NMe2", "count": 1, "distances_Å": {"W–N": 1.934}, "bond_order": 1.12, "relaxed_force_constant_N_per_m": 377, "ligand's_intrinsic_charge_e": 0.06}], "angles_degrees": {"Cl–W–Cl": [89, 90, 91, 178, 179], "Cl–W–N": [89, 90, 91, 179]}, "centre's_charge_e": {"intrinsic": 1.4, "Bader": 2.62}, "dipole_moment_D": 5.37, "highest_filled_level_eV": -8.01, "orbital_gap_eV": 3.46, "zero_point_energy_kJ_per_mol": 233.6, "entropy_at_298_K_J_per_mol_K": 497, "strongest_harmonic_infrared_bands_[cm⁻¹,km/mol]": [[329, 29], [358, 364], [581, 26], [990, 70], [3032, 28]], "atoms_Å": "W 0.000 0.000 0.000; Cl -1.875 0.178 -1.353; Cl -1.328 -0.860 1.675; Cl -0.366 2.116 0.827; Cl 0.397 -2.119 -0.807; Cl 1.277 0.865 -1.711; C 2.816 -0.761 0.691; N 1.567 -0.164 1.121; C 1.630 0.261 2.505; H 2.942 -0.668 -0.384; H 3.651 -0.276 1.200; H 2.813 -1.826 0.949; H 2.090 -0.528 3.106; H 0.643 0.482 2.897; H 2.251 1.161 2.575"}}, {"species": "WCl5", "name": "tungsten pentachloride", "formula": "Cl5W", "spin": "doublet", "⟨S²⟩_in_ωB97M-V": 0.755, "starts_relaxed": {"by the learned potential": 16, "by DFT, until clearly higher": 6}, "in_PBE0-D3(BJ)": {"bonds_to_the_centre": [{"ligand": "Cl", "count": 2, "distances_Å": {"W–Cl": 2.3}, "bond_order": 0.88, "relaxed_force_constant_N_per_m": 226, "ligand's_intrinsic_charge_e": -0.32}, {"ligand": "Cl", "count": 2, "distances_Å": {"W–Cl": 2.233}, "bond_order": 1.04, "relaxed_force_constant_N_per_m": 250, "ligand's_intrinsic_charge_e": -0.21}, {"ligand": "Cl", "count": 1, "distances_Å": {"W–Cl": 2.219}, "bond_order": 1.07, "relaxed_force_constant_N_per_m": 264, "ligand's_intrinsic_charge_e": -0.18}], "angles_degrees": {"Cl–W–Cl": [89, 91, 116, 122, 177]}, "centre's_charge_e": {"intrinsic": 1.24, "Bader": 2.3}, "centre's_intrinsic_spin_population": 0.86, "dipole_moment_D": 0.67, "highest_filled_level_eV": -6.97, "orbital_gap_eV": 2.32, "zero_point_energy_kJ_per_mol": 17.0, "entropy_at_298_K_J_per_mol_K": 407, "strongest_harmonic_infrared_bands_[cm⁻¹,km/mol]": [[120, 22], [369, 156], [397, 149], [417, 9], [426, 81]], "atoms_Å": "W 0.000 0.000 0.000; Cl 0.737 0.326 -2.154; Cl -2.106 0.159 -0.725; Cl -0.787 -0.233 2.148; Cl 1.057 -1.947 0.122; Cl 0.979 1.917 0.596"}}, {"species": "NMe2", "name": "dimethylaminyl radical", "formula": "C2H6N", "smiles": "C[N]C", "spin": "doublet", "⟨S²⟩_in_ωB97M-V": 0.754}], "notes_on_the_results": {"doubts": ["ωB97M-V's reaction energy is 39 kJ/mol below CCSD(T)'s 241 (both electronic), so the main value is unsure."]}, "run_times": ["search over shapes, conformers and spins, with the learned potential OrbMol-v2, 3 runs (6 to 15 atoms): 11 to 65 s each on 4 vCPUs (AMD EPYC, Intel Xeon).", "PBE0-D3(BJ) relaxations and vibrations, in the DFT code (15 atoms): 780 s on 8 vCPUs (AMD EPYC).", "single points in four functionals, with PBE0's charges and bond orders, in the DFT code (15 atoms): 318 s on 8 vCPUs (AMD EPYC).", "PBE0-D3(BJ) relaxations and vibrations, in the DFT code, 2 runs (6 to 9 atoms): 16 to 1,772 s each on 4 vCPUs (AMD EPYC).", "single points in four functionals, with PBE0's charges and bond orders, in the DFT code, 2 runs (6 to 9 atoms): 31 to 186 s each on 4 vCPUs (AMD EPYC).", "PBE0 single points without and with spin–orbit coupling, in the DFT code (15 atoms): 43 s on 8 vCPUs (AMD EPYC).", "CCSD(T) in a triple-zeta basis, and MP2 in a quadruple-zeta one, in the DFT code (15 atoms): 744 s on 32 vCPUs (AMD EPYC).", "PBE0 single points without and with spin–orbit coupling, in the DFT code, 2 runs (6 to 9 atoms): 23 to 89 s each on 4 vCPUs (AMD EPYC).", "CCSD(T) in a triple-zeta basis, and MP2 in a quadruple-zeta one, in the DFT code (6 atoms): 639 s on 16 vCPUs (AMD EPYC).", "CCSD(T) in a triple-zeta basis, and MP2 in a quadruple-zeta one, in the DFT code (9 atoms): 28 s on 8 vCPUs (AMD EPYC).", "PBE0-D3(BJ) single points of the two unrelaxed fragments, in the DFT code (6 atoms): 38 s on 8 vCPUs (AMD EPYC)."]}